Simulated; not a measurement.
{"formula": "FeO3", "space_group": "C2/m", "property": "lattice thermal conductivity", "of": {"temperature_K": 600}, "method": {"name": "the phonons' Boltzmann equation by relaxation times, with three-phonon and isotope scattering but none by spins, and wave-like tunnelling between branches, on forces from r²SCAN+U+rVV10", "program": "The DFT code and phono3py 4.13, with our own scripts for the force constants", "known_error": "In our tests near 300 K, some in PBEsol, crystals that were too anharmonic for this method or had imaginary modes came out at 0.3 to 4 times the measured value."}, "notes": ["An element's sites are numbered in the order in which the structure lists them.", "Wavevectors q are in the reciprocal axes of the conventional cell.", "The remaining notes are on the crystal's structure and ground state.", "A non-collinear magnetic order, of which none was calculated, may be lower.", "In our tests on oxides, the gap in r²SCAN with a U missed measured ones by 0.5 eV on average, and was about as often too wide as too narrow.", "r²SCAN+U+rVV10 can choose the wrong magnetic order, or give one to a crystal that really has none."], "caution": "Some of these results are doubtful; see the notes after them.", "values": {"conductivity_W_per_m_K": null}, "structure": {"cell": {"a": 14.642, "b": 2.746, "c": 5.381, "beta": 84.79}, "sites": [["Fe", "4i", 0.1879, 0, 0.3425], ["O", "4i", -0.0085, 0, 0.1115], ["O", "4i", 0.3232, 0, 0.4191], ["O", "4i", 0.3259, 0, 0.8651]], "relaxed_in": "r²SCAN+U+rVV10 (U = 2.5 eV on Fe)", "starting_structure": "a calculated one from the Alexandria database"}, "ground_state": {"method": "r²SCAN+U+rVV10", "program": "dft", "energy_above_hull_meV_per_atom": 288, "magnetic_order": "antiferromagnetic"}, "notes_on_the_results": {"notes": ["The conductivity isn't settled, since the fitted force constants give imaginary phonons, among them one of 30i cm⁻¹ at q = (0, 0, 1/3) (in the Brillouin zone of C2/m), with 79% of its kinetic energy on O (50% on O1 and 23% on O3) and 21% on Fe, so the crystal may be unstable at 0 K in this method, though the error from the fit or the k-points can be as large in a soft mode.", "With the imaginary modes simply left out, phono3py gives 3.5 W/(m K) at 600 K, as a mean over directions, with principal values from 0.47 to 5.5. That is by relaxation times and tunnelling, and without four-phonon scattering. It may be far off, and counts as no value. In our test in DFT, five real crystals with modes of up to 110i cm⁻¹ came out at 0.3 to 1.9 times their measured conductivities.", "The forces are those of the antiferromagnetic state that was calculated, at 0 K. Its spins or orbitals then have less symmetry than the crystal, so the fit averages the force constants over their domains, and misses the harmonic forces by 13.6%. Heat that the spins carry is left out, and so is their scattering of phonons. That scattering would lower the lattice's part, above all where the spins are disordered. In our test at 300 K, MnF₂, MnO and MnTe, and NiO and Fe₂O₃ with a U, came out at 0.7 to 1.4 times their measured conductivities, but Cr₂O₃ at 3.4 times.", "In its harmonic spectrum, by frozen waves, a mode at Γ or on the zone's boundary is too soft, beside the calculation's noise, to be sure of its frequency or that it's real.", "The remaining notes are on the crystal's structure and ground state.", "The crystal's relaxation moved far from the starting structure.", "The crystal holds O₂ or O₃ units that are hardly reduced. They gain from oxygen's fitted energy without having reacted, so it looks more stable than it is.", "In its magnetic order, a distortion strains the crystal by up to 0.3%, which is averaged out in the structure that is given."]}, "run_times": {"this_property": ["Drawing of randomly displaced supercells: 2 s on 4 vCPUs (Intel Xeon).", "r²SCAN+U+rVV10 single point, 90 runs (spin-polarised): from 21 s (48 atoms, 2×2×2 k-mesh) to 3.1 min (80 atoms, 18 k-points) on 16 vCPUs (AMD EPYC), summing to 92 min.", "PBEsol+U single point, 4 runs (16 atoms, spin-polarised): from 11 s to 13 s (both of those: 24 k-points, light settings) on 4 vCPUs (AMD EPYC), summing to 48 s.", "PBEsol+U search for the lowest filling of the orbitals, 2 runs (16 atoms, 12 k-points, spin-polarised, light settings): 5 to 10 s each on 4 vCPUs (AMD EPYC).", "PBEsol+U relaxation, 3 runs (16 atoms, spin-polarised): from 12 s (80 k-points, 2 steps) to 59 s (90 k-points, 23 steps) on 16 vCPUs (AMD EPYC), summing to 99 s.", "PBEsol+U single point with band energies, 2 runs (16 atoms, 160 k-points, spin-polarised): 22 s (bands at 46 k-points) and 30 s (bands at 145 k-points) on 16 vCPUs (AMD EPYC).", "PBEsol+U DFPT permittivity and Born charges with their ground state (16 atoms, 75 k-points, 144-point k-mesh for the field's response in a reduced basis, spin-polarised): 4.3 min on 16 vCPUs (AMD EPYC).", "phono3py, harmonic phonons, after a fit of force constants to given forces (8 atoms, 1,386 q-points): 62 s on 16 vCPUs (AMD EPYC).", "phono3py, phonon Boltzmann transport by relaxation times with three-phonon scattering, after a fit of force constants to given forces (8 atoms, 1,386 q-points): 5.4 min on 16 vCPUs (AMD EPYC).", "Together these used 28 vCPU-hours."]}}